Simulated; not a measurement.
{"subject": "Diffusion of one Hf adatom on bare α-quartz SiO₂(0001), closed by siloxane bridges", "series": ["Adatoms on bare α-quartz SiO₂(0001), closed by siloxane bridges, in which the adatom changes", "Hf adatoms on bare faces of compounds and semiconductors, in which the substrate changes"], "substrate": "The cell has H₁₄O₇₇Si₃₅ and one adatom, in 12.88 × 12.88 Å at 120°, and is 23.4 Å high. The slab was cut from the bulk crystal, with five planes of Si. Its lowest layers are held at the bulk's places, and their cut bonds are capped with OH. Its top was annealed with the learned potential PET-MAD-S 1.6, and r²SCAN+rVV10 then chose among several forms. Its lattice constants are r²SCAN+rVV10's. Its highest filled level lies at its back. The clean slab was relaxed in each semilocal method, also from one random shake, which found nothing lower by over 0.02 eV.", "method": {"r²SCAN+rVV10": "Plane-wave PAW in the DFT code, with a cutoff of 570 eV (the middle of a smooth one), 2 × 2 k-points centred on Γ, Gaussian smearing of 0.01 eV extrapolated to zero, and a dipole correction. Spin is collinear, with a free moment. Each site and saddle is converged to 0.03 eV/Å on DFT's own forces, and each saddle's DFT curvature along its path is negative or nearly zero, unless a doubt says otherwise. Forces had an SCF tolerance of 1e-6 eV an atom, which is looser than the default. Each energy had the default, and the program's search for lower electronic states.", "rev-vdW-DF2": "Converged in the same way in the same cell, with a cutoff of 510 eV. r²SCAN+rVV10's points didn't give its barriers, so it had a search of its own, from those paths.", "PBEsol": "Converged in the same way in the same cell, with a cutoff of 510 eV. r²SCAN+rVV10's points didn't give its barriers, so it had a search of its own, from those paths.", "HSE06+D3(BJ)": "Single points on r²SCAN+rVV10's structures, at 510 eV, with the search for lower electronic states. D3 has its published weights, under which its coefficients can jump along a path, so the barriers are HSE06's without it. Only each route's highest saddle was repeated.", "search": "The learned potential PET-MAD-S v1.6.0 and then PET-OMat-S v1.0.0, corrected to this case's 540 r²SCAN+rVV10 points, proposed the structures. From 18 unlike places it found 34 sites and traced 79 paths between sites. Exchange with the surface's atoms isn't covered. Every energy here is DFT's, but which sites a saddle joins, and the stability of each point in other directions, rest on that corrected potential. Routes that stop at a minimum beneath the surface weren't sought.", "left_out": "The energies have no zero-point or thermal part, and no spin–orbit coupling. The cell is neutral, and the surface has no defects but those named."}, "known_errors": ["Against 87 measured barriers on flat faces, mostly of metals, r²SCAN+rVV10's median error is 26% (0.08 eV), more often too high than too low, which misses our mark of 20%. Between cases that share an adatom or a substrate and differ by over 0.1 eV, it has the right order in 169 of 186 pairs, with a mean error of 47% of the mean difference. The measurements have errors too, and those of different laboratories sometimes differ severalfold. Only 9 of them aren't on metals (Ge(001), Si(001), TiO2(110), graphene), and there the median error is 31% (0.09 eV), or 26% in PBEsol.", "Against 26 measured adsorption energies of metal atoms, nearly all on metals, r²SCAN+rVV10's median error is 26% (0.53 eV; always guessing the measured median gives 15%), and it binds too strongly in 21. That misses our mark of 10%.", "A harder search from other starts, begun on another potential, was made for 19 random cases of this sort (4 slower ones, on the less symmetric faces above all, had not ended, and may do worse). It changed 1 of 18 barriers by over 0.03 eV (+0.12 eV), and 3 more had a value in only one of the searches. Rearranged structures are only met by chance, and it met one over 0.1 eV below the usual search's lowest in 4 of those cases. In one its lowest site was 0.1 eV (3%) lower.", "Thicker or wider slabs of this sort weren't tried with an adatom."], "meanings": "An adsorption energy is from the clean slab and the free atom, and is negative where the atom binds. A barrier for hopping is the highest saddle on the lowest route that was found from the adatom's lowest site to a copy of it, less that site's energy. A structure counts as rearranged, and not as a site, if an atom of the slab has left its place, or if the adatom lies over 2 Å below where it would touch the slab from above (by covalent radii).", "doubts": ["Some of these results are doubtful; see the notes after them."], "energies_eV": {"adsorption energy": {"rev-vdW-DF2": -1.017, "PBEsol": -1.639}}, "not_found": ["rev-vdW-DF2 has no barrier for hopping in the easiest direction, as its search ended with no route whose site and highest saddle it had both matched to converged ones.", "PBEsol has no barrier for hopping in the easiest direction, as its search ended with no route whose site and highest saddle it had both matched to converged ones.", "The barrier for hopping in the easiest direction isn't given in r²SCAN+rVV10 and HSE06, as r²SCAN+rVV10's lowest route runs below the site from which it starts, by 1.25 eV on the corrected potential (though DFT converged no well as deep), so the atom may be trapped on the way. That route's top lies 0.10 and -0.03 eV above the site.", "The barrier for hopping in any other direction isn't given in r²SCAN+rVV10 and HSE06, as r²SCAN+rVV10's lowest route runs below the site from which it starts, by 1.25 eV on the corrected potential (though DFT converged no well as deep), so the atom may be trapped on the way. That route's top lies 0.11 and -0.02 eV above the site.", "The adsorption energy isn't given in HSE06+D3(BJ), as the other methods' far lower site wasn't tried in it.", "The adsorption energy isn't given in r²SCAN+rVV10, as a site from another search is lower."], "agreement_between_methods": ["The adsorption energy spans 0.622 eV among these 2 methods, or 47% of their mean size.", "They agree on the sign of each energy that more than one of them gives."], "sites_and_saddles_in_r²SCAN+rVV10": {"lowest site": {"nearest_neighbours_A": "1 O at 2.50, 2 Si at 3.54", "height_over_the_clean_slab's_outermost_atom_A": 2.49, "most_displaced_atom_of_the_slab": "O, by 0.03 Å", "adatom's_Bader_charge_e": 0.13, "adatom's_Hirshfeld_moment_muB": 1.85, "cell's_moment_muB": 2.0, "highest_filled_and_lowest_empty_level_at_the_sampled_k_points_from_the_vacuum_eV": {"r²SCAN+rVV10": [-3.59, -2.7], "HSE06+D3(BJ)": [-3.86, -2.43]}, "atoms_around_the_adatom_A": "Hf 0.00 0.00 0.00; O 0.09 -0.37 -2.47; Si -1.20 -1.14 -3.13; Si 1.57 -0.65 -3.11; O -2.53 -0.47 -2.57; O 2.59 0.51 -2.73; O 2.07 -2.08 -2.57; O 1.15 2.70 -2.57; O -1.09 -2.69 -2.73; O -2.02 2.09 -2.73"}, "saddle of the hop in the easiest direction, whose barrier isn't given": {"nearest_neighbours_A": "1 O at 3.23, 1 O at 3.37, 1 Si at 3.75, 1 O at 4.01, 1 O at 4.11, 1 Si at 4.18", "height_over_the_clean_slab's_outermost_atom_A": 2.98, "most_displaced_atom_of_the_slab": "O, by 0.02 Å", "adatom's_Bader_charge_e": 0.09, "adatom's_Hirshfeld_moment_muB": 1.91, "cell's_moment_muB": 2.0, "highest_filled_and_lowest_empty_level_at_the_sampled_k_points_from_the_vacuum_eV": {"r²SCAN+rVV10": [-3.75, -2.48], "HSE06+D3(BJ)": [-4.02, -2.21]}, "adatom's_rough_share_of_the_motion_along_the_path": 0.99, "atoms_around_the_adatom_A": "Hf 0.00 0.00 0.00; O -0.78 0.98 -2.98; O 1.20 -0.71 -3.06; Si 0.68 0.71 -3.62; O -1.97 -1.33 -3.23; O 1.72 1.87 -3.23; Si -2.05 0.23 -3.63"}, "saddle of the hop in another direction, whose barrier isn't given": {"nearest_neighbours_A": "1 O at 3.18, 1 O at 3.40, 1 Si at 3.74, 1 O at 3.97, 1 Si at 4.04", "height_over_the_clean_slab's_outermost_atom_A": 2.95, "most_displaced_atom_of_the_slab": "O, by 0.03 Å", "adatom's_Bader_charge_e": 0.1, "adatom's_Hirshfeld_moment_muB": 1.91, "cell's_moment_muB": 2.0, "highest_filled_and_lowest_empty_level_at_the_sampled_k_points_from_the_vacuum_eV": {"r²SCAN+rVV10": [-3.75, -2.47], "HSE06+D3(BJ)": [-4.02, -2.2]}, "adatom's_rough_share_of_the_motion_along_the_path": 0.98, "atoms_around_the_adatom_A": "Hf 0.00 0.00 0.00; O -0.94 -0.28 -3.03; O 1.67 -0.17 -2.96; Si 0.40 -0.94 -3.60; O -0.43 2.30 -3.21; Si -1.47 1.14 -3.59; O 0.49 -2.50 -3.21"}, "other site 1": {"nearest_neighbours_A": "1 O at 2.58, 1 Si at 3.54, 1 O at 3.54, 1 Si at 3.60", "height_over_the_clean_slab's_outermost_atom_A": 2.48, "most_displaced_atom_of_the_slab": "O, by 0.03 Å", "adatom's_Bader_charge_e": 0.13, "adatom's_Hirshfeld_moment_muB": 1.85, "cell's_moment_muB": 2.0, "highest_filled_and_lowest_empty_level_at_the_sampled_k_points_from_the_vacuum_eV": {"r²SCAN+rVV10": [-3.63, -2.67]}, "atoms_around_the_adatom_A": "Hf 0.00 0.00 0.00; O 0.38 0.24 -2.54; Si -0.15 1.68 -3.11; O -1.61 1.94 -2.49; Si 1.74 -0.42 -3.12; O -0.67 -2.83 -2.49; O 1.82 -1.97 -2.73; O 3.00 0.36 -2.48; O -2.79 -0.37 -2.73; O 0.90 2.82 -2.73"}}, "in_the_other_searches": {"rev-vdW-DF2": {"lowest site": {"nearest_neighbours_A": "1 O at 2.02, 1 O at 2.05, 1 O at 2.19, 1 O at 2.70, 1 Si at 2.82, 1 Si at 2.84", "size_of_the_adatom's_moment_muB": 0.0}}, "PBEsol": {"lowest site": {"nearest_neighbours_A": "1 O at 2.02, 1 O at 2.06, 1 O at 2.18, 1 O at 2.48, 1 Si at 2.79, 1 Si at 2.81, 1 Si at 2.84", "size_of_the_adatom's_moment_muB": 0.0}}}, "clean_surface": {"band_edges_on_a_Γ_centred_3x3_mesh_from_the_vacuum_eV": {"r²SCAN+rVV10": [-8.75, -2.25], "HSE06+D3(BJ)": [-9.68, -1.99]}, "the_same_at_the_k_points_of_the_adatom's_runs,_which_can_miss_the_edges": {"r²SCAN+rVV10": [-8.75, -2.25], "HSE06+D3(BJ)": [-9.68, -1.99]}}, "free_atom": {"moment_muB": {"r²SCAN+rVV10": 2.0, "rev-vdW-DF2": 2.0, "PBEsol": 2.0, "HSE06+D3(BJ)": 2.0}}, "notes_on_the_results": {"doubts": ["The search in r²SCAN+rVV10 ended with a site or path that DFT hadn't converged and that might change a barrier.", "The search in PBEsol stopped at its limit of paths or time, with rival routes untraced, so a barrier may be too high.", "r²SCAN+rVV10 converged on a lower minimum than the one given, which the search's last paths don't include, so it may have missed a lower site.", "The search met a structure in which the atom has gone beneath the surface, or displaced or reacted with its atoms, and which is 1.60 eV lower in rev-vdW-DF2 and 1.48 eV lower in PBEsol. So any barriers are those of a metastable adatom, and the barrier to that structure, which wasn't calculated, may be lower.", "The methods give the adatom unlike spins at its lowest site, with 1.9 μB in r²SCAN+rVV10, 0.0 μB in rev-vdW-DF2, 0.0 μB in PBEsol and 1.9 μB in HSE06+D3(BJ)."]}, "run_times": ["r²SCAN+rVV10 relaxation of a clean slab (126 atoms): 133 s on 16 vCPUs (AMD EPYC).", "search for sites and paths on the learned potential PET-MAD-S v1.6.0 (127 atoms): 2,330 s on 16 vCPUs (AMD EPYC).", "r²SCAN+rVV10 single points that steer the search in the DFT code, 42 runs (127 atoms): 358 to 3,293 s each on 16 vCPUs (AMD EPYC, AMD EPYC 9755, Intel Xeon, Intel Xeon 6975P-C, Intel Xeon Platinum 8488C).", "search for sites and paths on the learned potential PET-OMat-S v1.0.0, corrected to the DFT points so far, 23 runs (127 atoms): 2,066 to 13,519 s each on 16 vCPUs (AMD EPYC, Intel Xeon).", "r²SCAN+rVV10 points that settle a minimum, and its search for lower states, in the DFT code, 3 runs (127 atoms): 1,636 to 3,200 s each on 16 vCPUs (Intel Xeon).", "r²SCAN+rVV10 points that settle a saddle, and its search for lower states, in the DFT code, 15 runs (127 atoms): 932 to 13,618 s each on 16 vCPUs (AMD EPYC, AMD EPYC 9755, Intel Xeon).", "r²SCAN+rVV10 points that settle a saddle, and its search for lower states, in the DFT code, 30 runs (127 atoms): 56 to 2,046 s each on one H100.", "r²SCAN+rVV10 single points that steer the search in the DFT code, 9 runs (127 atoms): 24 to 47 s each on one H100.", "r²SCAN+rVV10 points that settle a minimum, and its search for lower states, in the DFT code, 3 runs (127 atoms): 61 to 90 s each on one H100.", "r²SCAN+rVV10 single point of a clean slab, with the search for lower states, in the DFT code (126 atoms): 94 s on 16 vCPUs (AMD EPYC).", "r²SCAN+rVV10 states of a free atom in the DFT code (1 atoms): 61 s on 8 vCPUs (AMD EPYC).", "r²SCAN+rVV10 single point of a clean slab, for its band edges, in the DFT code (126 atoms): 9 s on one H200.", "r²SCAN+rVV10 single points for the adatom's vibrations in the DFT code, 3 runs (127 atoms): 43 to 54 s each on one H100.", "rev-vdW-DF2 relaxation of a clean slab, 2 runs (126 atoms): 51 to 111 s each on 16 vCPUs (AMD EPYC).", "rev-vdW-DF2 single point of a clean slab, with the search for lower states, in the DFT code (126 atoms): 117 s on 16 vCPUs (AMD EPYC).", "rev-vdW-DF2 states of a free atom in the DFT code (1 atoms): 42 s on 8 vCPUs (AMD EPYC).", "rev-vdW-DF2 points that settle a saddle, and its search for lower states, in the DFT code, 12 runs (127 atoms): 39 to 331 s each on one H100.", "rev-vdW-DF2 points that settle a minimum, and its search for lower states, in the DFT code, 6 runs (127 atoms): 50 to 117 s each on one H100.", "rev-vdW-DF2 single points that steer the search in the DFT code, 34 runs (127 atoms): 17 to 50 s each on one H100.", "PBEsol relaxation of a clean slab, 2 runs (126 atoms): 35 to 86 s each on 16 vCPUs (AMD EPYC).", "PBEsol single point of a clean slab, with the search for lower states, in the DFT code (126 atoms): 106 s on 16 vCPUs (AMD EPYC).", "PBEsol states of a free atom in the DFT code (1 atoms): 37 s on 8 vCPUs (AMD EPYC).", "PBEsol points that settle a saddle, and its search for lower states, in the DFT code, 21 runs (127 atoms): 55 to 326 s each on one H100.", "PBEsol points that settle a minimum, and its search for lower states, in the DFT code, 6 runs (127 atoms): 52 to 77 s each on one H100.", "PBEsol single points that steer the search in the DFT code, 53 runs (127 atoms): 15 to 39 s each on one H100.", "HSE06+D3(BJ) single point of a clean slab, with the search for lower states, in the DFT code (126 atoms): 33 s on one H200.", "HSE06+D3(BJ) states of a free atom in the DFT code (1 atoms): 104 s on 8 vCPUs (AMD EPYC).", "HSE06+D3(BJ) single point of a clean slab, for its band edges, in the DFT code (126 atoms): 13 s on one H100.", "HSE06+D3(BJ) single points, with the search for lower states, in the DFT code (127 atoms): 328 s on one H100."]}